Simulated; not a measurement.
{"formula": "Sc6CAs2", "space_group": "P2_1/c", "property": "magnetic ground state among collinear orders", "method": {"name": "r²SCAN", "program": "dft", "known_error": "On metals with no moment on V to Ni or in an f shell in our tests, it told rightly whether a magnet has a net moment or is an antiferromagnet in 4 of 7, gave moments to 7 of 18 that have no magnetic order, and made weak magnets' moments several times too large. Its competing phases and elements may have used any of our builds. Put on one zero, their energies agreed within 0.13 meV per atom in nine of ten, but about one magnetic run in fifty ended in another state."}, "notes": ["The moments are spins alone, and a site's is that within a sphere whose radius is about 0.4 of its atom's shortest bond.", "A label such as Sc1 counts that element's sites, in the structure's order.", "The polarisation is averaged over about 0.1 eV."], "caution": "Some of these results are doubtful; see the notes after them.", "values": {"magnetic_order": "ferromagnetic", "kind_of_order_is_decided_in_this_method": true, "net_moment_μB_per_formula_unit": 1.64, "magnetisation_T": 0.11, "site_moments_μB": {"Sc1": 0.04, "Sc2": 0.15, "Sc3": 0.13}, "spin_polarisation_at_fermi_level_percent": 12, "list_of_orders": [{"order": "parallel spins", "energy_meV_per_magnetic_atom": 0}, {"order": "no moments", "energy_meV_per_magnetic_atom": 10.8}]}, "structure": {"cell": {"a": 5.846, "b": 6.967, "c": 10.244, "beta": 122.6}, "sites": [["Sc", "4e", 0.1247, 0.03, 0.2491], ["Sc", "4e", 0.1948, 0.7008, 0.0515], ["Sc", "4e", 0.3748, 0.1682, 0.0501], ["C", "2a", 0, 0, 0], ["As", "4e", 0.3169, 0.1141, 0.7502]], "relaxed_in": "r²SCAN", "starting_structure": "a calculated one from the Alexandria database"}, "ground_state": {"method": "r²SCAN", "program": "dft", "energy_above_hull_meV_per_atom": 1}, "notes_on_the_results": {"notes": ["By their coarse meshes of k-points, the list's energies can be several meV off.", "DFT often gives a metal weak moments that the real one lacks, so this one's may not be real.", "This is the lowest state found from eight collinear starts. The list's distances and energies, per magnetic atom, are from rougher runs with fewer k-points, on the structure relaxed from parallel spins. With the two compared states relaxed and with the full k-points, the best other state lies 8.5 meV per magnetic atom higher. The atoms that count as magnetic here are 2/3 of the Sc."]}}